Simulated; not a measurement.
{"material": "amorphous In₆₅Sn₁₅Zn₁₄Si₆ oxide", "family": "amorphous oxide semiconductors", "design": {"base": "In", "second": "Sn", "second_percent": 15, "third": "Zn", "third_percent": 14, "fourth": "Si", "fourth_percent": 6}, "nominal_atomic_percent": {"In": 25.64, "O": 60.55, "Si": 2.37, "Sn": 5.92, "Zn": 5.52}, "method": "One cell of this glass, which learned potentials quenched from the melt and DFT then relaxed. One cell's values scatter about the glass's. Springs kept the hot anions from pairing. So fast a quench leaves more disorder than a real glass has, and the composition may really crystallise or unmix. VASP then calculated the cells in r²SCAN+rVV10 at one k-point, without spin. A cell counts as relaxed if no force is over 0.15 eV/Å. A learned potential proposes how the ions follow a strain or a field, and directions in which it slides are pinned. That can leave one cell's modulus a fifth too high. The moduli are Voigt's averages, an upper bound. Neighbours are counted within 1.32 times the cation's usual distance to its three nearest anions, and their means are over the cations. The mean bond length averages each kind of bond's median. The formation energy is from the elements' crystals and molecules, whose runs had their own cutoff and k-meshes, with no correction. The electrons' responses are plain r²SCAN's. The spectrum is of independent electrons on a finer mesh, with the empty bands raised by HSE06's shift. Tauc's line is fitted where α is 30,000 to 200,000 per cm, and no gap is given where it ends well below the cells' lowest transitions. The index is at 633 nm, from ε∞ in a finite field, with that spectrum's dispersion.", "check_against_measurements": {"summary": "Against measurements on dense films and bulk glasses of oxides and oxynitrides, this method's mean error, and its root-mean-square error in a change, were: density 1% low and 5% (45 cases); Young's modulus 18% low and 21% (29 cases); index 1% high and 3% (34 cases); dielectric constant κ 3% low and 37% (76 cases); Tauc gap 13% low and 23% (31 cases, and 1 with no value). Over amorphous materials of all sorts, they were 1% high and 2% for 50 bond lengths, and 1% high and 13% for 53 coordination numbers. No formation energy or thermal conductivity was compared.", "properties": {"density": {"bar": "met", "least_change_taken_as_resolved": "12%"}, "Young's modulus": {"bar": "missed, with an error in a change of 21% (23% among films), against a bar of 11% and 64% for predicting no change", "least_change_taken_as_resolved": "26%"}, "refractive index": {"bar": "missed, with an error in a change of 4.1% among films, against a bar of 3.5% and 19% for predicting no change", "least_change_taken_as_resolved": "7%"}, "dielectric constant κ": {"bar": "missed, with an error in a change of 37% (45% among films), against a bar of 15% and 90% for predicting no change", "least_change_taken_as_resolved": "57%"}, "mean bond length": {"bar": "missed, with an error in a change of 2.7% among films, against a bar of 2% and 22% for predicting no change", "least_change_taken_as_resolved": "4%"}, "mean coordination number": {"bar": "missed, with an error in a change of 13% (15% among films), against a bar of 10% and 69% for predicting no change", "least_change_taken_as_resolved": "17%"}}}, "atoms_in_the_cell": {"In": 26, "O": 61, "Si": 2, "Sn": 6, "Zn": 6}, "density_g_per_cm3": 6.353, "youngs_modulus_gpa": 103.922, "mean_coordination": 5.3, "mean_bond_length_angstrom": 2.101, "formation_energy_ev_per_atom": -1.804, "bulk_modulus_gpa": 108.52, "shear_modulus_gpa": 38.765, "failures": [], "structure_from_the_learned_potential": {"cubic_cell_side_angstrom": 11.055, "positions_angstrom": {"In": [[8.007, 6.241, 6.425], [5.784, 9.71, 3.947], [3.319, 1.074, 8.163], [5.538, 2.944, 10.112], [6.241, 1.055, 1.684], [0.152, 7.82, 5.298], [0.947, 8.252, 1.53], [0.789, 0.62, 10.395], [2.214, 6.209, 7.398], [1.654, 8.893, 8.998], [8.821, 3.324, 0.137], [10.847, 4.349, 6.257], [7.843, 0.35, 10.012], [1.943, 5.665, 3.564], [9.946, 5.934, 2.32], [1.468, 3.045, 1.398], [3.182, 0.062, 2.274], [2.7, 2.164, 4.774], [6.054, 6.944, 9.686], [4.658, 9.846, 10.554], [3.369, 5.839, 10.816], [6.785, 5.874, 3.033], [8.176, 0.532, 5.16], [9.405, 2.842, 3.084], [2.894, 9.817, 5.823], [4.105, 7.609, 2.118]], "O": [[4.3, 2.995, 5.822], [9.502, 8.112, 6.404], [4.777, 8.443, 5.904], [0.061, 4.088, 2.669], [0.835, 4.831, 8.006], [1.525, 0.896, 3.408], [8.407, 7.127, 2.945], [7.783, 6.711, 8.408], [2.288, 6.44, 1.54], [7.274, 11.044, 3.231], [8.494, 4.446, 1.932], [4.455, 10.785, 7.08], [7.638, 2.518, 9.612], [3.769, 6.714, 4.187], [0.504, 10.327, 7.937], [8.502, 1.622, 1.395], [2.161, 1.174, 0.786], [2.352, 6.959, 9.346], [9.39, 5.35, 5.247], [5.057, 5.646, 1.761], [2.715, 3.75, 3.239], [9.847, 0.064, 9.733], [0.72, 2.649, 5.541], [7.115, 9.768, 5.588], [1.84, 8.248, 6.816], [3.245, 3.857, 0.517], [9.695, 0.194, 6.512], [9.591, 4.75, 9.876], [10.837, 10.038, 2.304], [4.197, 5.962, 6.739], [6.315, 6.471, 5.169], [10.357, 7.131, 0.597], [6.89, 1.501, 6.607], [1.313, 1.821, 8.708], [10.956, 2.669, 11.01], [4.302, 2.779, 8.568], [3.954, 10.593, 4.242], [6.842, 4.252, 6.91], [6.017, 8.056, 2.759], [2.199, 0.729, 6.347], [5.433, 8.747, 8.861], [4.472, 1.793, 2.779], [8.254, 9.82, 0.61], [6.079, 3.063, 0.99], [10.161, 8.237, 9.166], [0.74, 9.84, 4.785], [7.588, 6.967, 0.026], [5.035, 5.137, 9.551], [9.991, 2.792, 7.612], [5.845, 0.636, 10.443], [4.515, 7.74, 0.021], [0.364, 7.129, 3.311], [5.913, 4.083, 3.709], [2.964, 10.526, 9.532], [8.092, 2.583, 4.598], [7.756, 10.087, 8.32], [1.197, 5.884, 5.518], [5.027, 10.358, 1.519], [9.992, 0.787, 3.81], [2.662, 9.095, 2.239], [0.835, 9.527, 10.865]], "Si": [[4.758, 6.858, 5.482], [0.291, 10.89, 3.614]], "Sn": [[6.248, 3.02, 5.376], [9.654, 9.632, 7.747], [0.289, 1.249, 7.018], [6.048, 9.7, 7.245], [9.214, 6.653, 9.952], [4.542, 3.74, 2.195]], "Zn": [[9.952, 9.383, 10.838], [4.888, 4.331, 7.569], [0.097, 3.554, 9.216], [7.604, 8.243, 1.538], [8.049, 2.742, 7.685], [8.997, 10.873, 2.118]]}}, "structure_relaxed_by_dft": {"cubic_cell_side_angstrom": 11.021, "positions_angstrom": {"In": [[7.987, 6.23, 6.383], [5.774, 9.662, 3.934], [3.304, 1.083, 8.133], [5.51, 2.941, 10.092], [6.242, 1.051, 1.68], [0.17, 7.809, 5.281], [0.943, 8.226, 1.519], [0.797, 0.61, 10.363], [2.198, 6.176, 7.372], [1.652, 8.855, 8.967], [8.781, 3.32, 0.155], [10.792, 4.333, 6.228], [7.826, 0.361, 9.986], [1.916, 5.629, 3.542], [9.904, 5.937, 2.345], [1.477, 3.02, 1.405], [3.19, 0.059, 2.267], [2.685, 2.164, 4.764], [6.032, 6.925, 9.659], [4.644, 9.823, 10.516], [3.358, 5.808, 10.782], [6.769, 5.865, 3.023], [8.144, 0.523, 5.14], [9.397, 2.854, 3.106], [2.887, 9.794, 5.802], [4.084, 7.581, 2.103]], "O": [[4.271, 2.982, 5.821], [9.482, 8.064, 6.387], [4.753, 8.423, 5.885], [0.084, 4.1, 2.672], [0.809, 4.813, 7.983], [1.53, 0.915, 3.382], [8.383, 7.144, 2.966], [7.759, 6.68, 8.378], [2.263, 6.406, 1.524], [7.265, 10.994, 3.22], [8.462, 4.443, 1.954], [4.444, 10.769, 7.053], [7.608, 2.519, 9.588], [3.739, 6.69, 4.168], [0.507, 10.286, 7.9], [8.478, 1.617, 1.401], [2.18, 1.161, 0.775], [2.328, 6.915, 9.321], [9.342, 5.312, 5.174], [5.046, 5.633, 1.735], [2.72, 3.729, 3.225], [9.828, 0.062, 9.699], [0.7, 2.641, 5.503], [7.114, 9.708, 5.571], [1.84, 8.217, 6.788], [3.251, 3.824, 0.506], [9.665, 0.178, 6.474], [9.566, 4.729, 9.865], [10.81, 10.02, 2.288], [4.177, 5.943, 6.72], [6.292, 6.457, 5.148], [10.31, 7.121, 0.603], [6.847, 1.47, 6.589], [1.302, 1.824, 8.681], [10.923, 2.651, 11.006], [4.27, 2.782, 8.556], [3.957, 10.578, 4.231], [6.826, 4.239, 6.877], [5.995, 8.016, 2.745], [2.185, 0.73, 6.321], [5.421, 8.723, 8.826], [4.49, 1.783, 2.775], [8.213, 9.801, 0.588], [6.094, 3.068, 0.992], [10.136, 8.198, 9.131], [0.753, 9.819, 4.766], [7.558, 6.932, 0.04], [5.029, 5.117, 9.527], [9.951, 2.775, 7.583], [5.817, 0.647, 10.408], [4.487, 7.724, 0.01], [0.366, 7.131, 3.303], [5.879, 4.09, 3.716], [2.947, 10.496, 9.496], [8.047, 2.566, 4.574], [7.735, 10.061, 8.303], [1.183, 5.85, 5.498], [5.033, 10.312, 1.516], [9.975, 0.806, 3.808], [2.649, 9.066, 2.253], [0.841, 9.49, 10.831]], "Si": [[4.732, 6.838, 5.461], [0.299, 10.873, 3.601]], "Sn": [[6.216, 3.002, 5.361], [9.623, 9.598, 7.723], [0.281, 1.243, 6.991], [6.034, 9.685, 7.219], [9.178, 6.626, 9.923], [4.546, 3.731, 2.188]], "Zn": [[9.919, 9.34, 10.807], [4.88, 4.322, 7.555], [0.102, 3.533, 9.206], [7.572, 8.235, 1.535], [8.014, 2.734, 7.667], [8.981, 10.839, 2.106]]}}, "run_times": ["melt and quench on the learned potential PET-MAD-S 1.6 (with VASP's single points, to correct its pressure), 6 runs (101 to 102 atoms): 2,568 to 5,494 s each on 16 vCPUs (AMD EPYC, Intel Xeon).", "r²SCAN+rVV10 relaxation in VASP, 6 runs (101 to 102 atoms): 670 to 10,534 s each on 16 vCPUs (AMD EPYC, Intel Xeon).", "r²SCAN response to a field in VASP, 4 runs (101 to 102 atoms): 1,473 to 3,420 s each on 16 vCPUs (AMD EPYC, Intel Xeon).", "r²SCAN+rVV10 force constants in VASP, 4 runs (101 to 102 atoms): 1,889 to 2,596 s each on 16 vCPUs (AMD EPYC).", "r²SCAN+rVV10 elastic constants in VASP, 6 runs (101 to 102 atoms): 2,076 to 4,908 s each on 16 vCPUs (AMD EPYC, Intel Xeon).", "HSE06 levels in VASP, 4 runs (101 to 102 atoms): 153 to 302 s each on 16 vCPUs (AMD EPYC, Intel Xeon).", "r²SCAN optical spectrum in VASP, 4 runs (101 to 102 atoms): 1,547 to 2,146 s each on 16 vCPUs (AMD EPYC)."]}